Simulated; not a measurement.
{"material": "amorphous Zr₀.₉P₀.₁O₂.₀₅ on Si", "family": "amorphous insulators on silicon, germanium and other cubic channels", "design": {"channel": "Si", "host": "Zr", "guest": "P", "share": 0.1, "nitrogen": 0}, "what": "one cell of amorphous Zr₀.₉P₀.₁O₂.₀₅", "formula": "Zr31O72P4", "method": "Quenched from the melt with the learned potential PET-MAD, which also gave the vibrations, and relaxed with its cell in r²SCAN (our DFT code). The gap with vibrations is from one snapshot, so its difference from the gap at rest is noisy. A gap is at Γ. It passes over one filled level for every 20 anions, and up to as many empty ones that are spread over fewer than ten atoms. The optical permittivity is from r²SCAN in VASP.", "check_against_measurements": {"summary": "This method failed its check, against internal photoemission from one group on 12 channels and photoemission from seven groups on silicon. Between channels, a change in the insulator's conduction edge over the channel's valence edge was 0.68 eV off (root mean square), where 0.5 was allowed and predicting no change gives 0.70. A change of insulator was 0.69 eV off for electrons, against 0.64, and 0.87 for holes, against 0.92. Without silica, both were about twice as far off as predicting no change. Against internal photoemission, the conduction edges of insulators other than silica lay 0.5 eV too low on silicon, on average, and 0.5 eV too high on germanium. Barriers for holes were 0.7 eV too high on average, and Al₂O₃'s and HfO₂'s on silicon 0.9 to 2.3 eV too high. Nine of the alloy channels weren't compared, SiGe among them. The channel's gap, which the barrier for electrons subtracts, is unchecked, as are the density, the permittivity and the bonds.", "properties": {}}, "caveats": ["By our own rule, a cell is partly crystallised if its cations' strongest Bragg peak is over half a perfect crystal's. Glassy ones have 0.15 to 0.4 of it, and some lie between.", "The hybrid's gaps of these glasses can miss those of real films by about 2 eV either way. Silica's is 9.9 eV against a measured 8.9 (Afanas'ev and Stesmans, 2000)."], "quench_ps": 13.8, "partly_crystallised": false, "density_g_cm3": 4.777, "optical_permittivity_zz": 4.087, "gap_ev": {"r2scan": 4.292, "hse06": 5.376, "dielectric_dependent_pbe0": 6.096, "dielectric_dependent_pbe0_with_vibrations": 5.876}, "cations": {"P": {"anions_around": 4.0, "median_bond_angstrom": 1.536}, "Zr": {"anions_around": 6.419, "median_bond_angstrom": 2.123}}, "largest_force_left_ev_angstrom": 0.064, "structure_from_learned_potential": {"lattice_angstrom": [[11.262, 0.0, 0.0], [0.0, 11.262, 0.0], [0.0, 0.0, 11.262]], "sites_fractional": [["Zr", 0.4198, 0.7192, 0.898], ["P", 0.9224, 0.5166, 0.6891], ["Zr", 0.1485, 0.0966, 0.9323], ["O", 0.4942, 0.388, 0.0607], ["Zr", 0.1476, 0.9039, 0.1676], ["O", 0.2749, 0.9967, 0.5038], ["Zr", 0.4069, 0.4183, 0.531], ["O", 0.3783, 0.6152, 0.0253], ["O", 0.5612, 0.8863, 0.5675], ["O", 0.4796, 0.6192, 0.7677], ["O", 0.8144, 0.0479, 0.3176], ["Zr", 0.6097, 0.6527, 0.3635], ["O", 0.4889, 0.2462, 0.8849], ["O", 0.1728, 0.4453, 0.1348], ["O", 0.0039, 0.0144, 0.8354], ["O", 0.2108, 0.7448, 0.1076], ["O", 0.0731, 0.7887, 0.7021], ["O", 0.9451, 0.5973, 0.7969], ["P", 0.9514, 0.0531, 0.7128], ["Zr", 0.2143, 0.9099, 0.6643], ["P", 0.5745, 0.9633, 0.8509], ["Zr", 0.2902, 0.1685, 0.4428], ["O", 0.1337, 0.7791, 0.484], ["O", 0.3847, 0.3517, 0.6969], ["Zr", 0.3785, 0.7019, 0.1832], ["O", 0.0686, 0.5832, 0.0016], ["O", 0.9245, 0.2337, 0.2346], ["Zr", 0.0856, 0.3122, 0.2188], ["Zr", 0.9724, 0.7761, 0.5479], ["O", 0.844, 0.1199, 0.9895], ["O", 0.6912, 0.9456, 0.922], ["O", 0.9139, 0.1835, 0.7385], ["O", 0.5739, 0.3487, 0.556], ["O", 0.2486, 0.5255, 0.5702], ["O", 0.3558, 0.7941, 0.5837], ["O", 0.7763, 0.754, 0.0068], ["Zr", 0.8806, 0.8604, 0.2908], ["O", 0.4837, 0.818, 0.0727], ["Zr", 0.0964, 0.6098, 0.1843], ["Zr", 0.2743, 0.6673, 0.4756], ["O", 0.0404, 0.9591, 0.3168], ["O", 0.9357, 0.3991, 0.9475], ["O", 0.0083, 0.7811, 0.1862], ["O", 0.5929, 0.0463, 0.7445], ["Zr", 0.8737, 0.5964, 0.0004], ["Zr", 0.4204, 0.023, 0.1238], ["O", 0.4761, 0.0029, 0.9332], ["O", 0.6016, 0.0205, 0.4047], ["O", 0.513, 0.5775, 0.2253], ["O", 0.8394, 0.9754, 0.6966], ["Zr", 0.6605, 0.849, 0.1029], ["O", 0.4162, 0.0939, 0.3197], ["O", 0.3237, 0.9047, 0.2408], ["O", 0.0488, 0.4637, 0.3227], ["O", 0.7196, 0.2894, 0.06], ["O", 0.2576, 0.0055, 0.0446], ["O", 0.7184, 0.5202, 0.3025], ["O", 0.2686, 0.7784, 0.8256], ["O", 0.3088, 0.3567, 0.9503], ["O", 0.1453, 0.1864, 0.3279], ["Zr", 0.4384, 0.9358, 0.4286], ["O", 0.6065, 0.025, 0.1442], ["O", 0.226, 0.2981, 0.5391], ["Zr", 0.968, 0.1172, 0.3718], ["Zr", 0.8127, 0.275, 0.9104], ["Zr", 0.6359, 0.4317, 0.1558], ["O", 0.0113, 0.4156, 0.6656], ["O", 0.251, 0.6306, 0.302], ["O", 0.6688, 0.6762, 0.5319], ["O", 0.985, 0.7788, 0.9313], ["O", 0.6516, 0.2626, 0.2677], ["O", 0.6978, 0.2732, 0.7695], ["Zr", 0.5306, 0.2308, 0.7048], ["Zr", 0.1139, 0.6866, 0.8509], ["Zr", 0.7059, 0.9853, 0.5513], ["O", 0.7031, 0.7831, 0.2664], ["O", 0.719, 0.5197, 0.0305], ["O", 0.5432, 0.836, 0.8017], ["O", 0.9289, 0.5986, 0.5772], ["O", 0.8497, 0.8925, 0.4805], ["O", 0.2383, 0.0251, 0.7868], ["O", 0.0409, 0.9903, 0.0474], ["O", 0.1406, 0.2612, 0.8252], ["O", 0.9147, 0.1768, 0.5197], ["O", 0.0475, 0.0172, 0.621], ["Zr", 0.5262, 0.7153, 0.6284], ["Zr", 0.1292, 0.4035, 0.9613], ["P", 0.4217, 0.2972, 0.9913], ["Zr", 0.5629, 0.2046, 0.411], ["O", 0.4589, 0.5911, 0.4932], ["O", 0.6834, 0.1627, 0.5581], ["O", 0.9202, 0.7021, 0.3848], ["O", 0.9162, 0.5653, 0.1715], ["O", 0.4086, 0.3128, 0.3872], ["O", 0.8217, 0.9423, 0.1302], ["Zr", 0.807, 0.2909, 0.6069], ["Zr", 0.1945, 0.3729, 0.6982], ["O", 0.4432, 0.1477, 0.558], ["O", 0.1097, 0.2376, 0.0539], ["Zr", 0.8904, 0.9233, 0.9631], ["O", 0.1772, 0.5133, 0.8148], ["Zr", 0.7591, 0.1356, 0.1596], ["Zr", 0.8876, 0.5231, 0.3708], ["O", 0.8312, 0.3935, 0.4694], ["O", 0.8022, 0.4588, 0.705], ["O", 0.4647, 0.7736, 0.3526], ["O", 0.3949, 0.1957, 0.0806]]}, "structure_after_r2scan": {"lattice_angstrom": [[11.409, 0.075, 0.167], [0.075, 11.141, -0.354], [0.167, -0.354, 11.237]], "sites_fractional": [["Zr", 0.4232, 0.7219, 0.8332], ["P", 0.8792, 0.5547, 0.7045], ["Zr", 0.1632, 0.1162, 0.9396], ["O", 0.4658, 0.3868, 0.0201], ["Zr", 0.1408, 0.8999, 0.1428], ["O", 0.2686, 0.0062, 0.5125], ["Zr", 0.449, 0.4453, 0.5689], ["O", 0.4049, 0.6671, 0.9871], ["O", 0.6065, 0.8346, 0.5352], ["O", 0.492, 0.591, 0.7067], ["O", 0.8243, 0.0228, 0.3764], ["Zr", 0.6017, 0.6671, 0.3346], ["O", 0.4775, 0.1959, 0.8865], ["O", 0.1513, 0.4503, 0.1261], ["O", 0.0009, 0.0275, 0.8388], ["O", 0.2025, 0.7212, 0.1079], ["O", 0.0567, 0.7963, 0.7077], ["O", 0.9256, 0.6256, 0.8147], ["P", 0.9478, 0.0565, 0.7174], ["Zr", 0.2109, 0.9084, 0.664], ["P", 0.5814, 0.923, 0.827], ["Zr", 0.2818, 0.1751, 0.4517], ["O", 0.1676, 0.7759, 0.5027], ["O", 0.3907, 0.3406, 0.7069], ["Zr", 0.3662, 0.7188, 0.17], ["O", 0.0451, 0.5993, 0.0011], ["O", 0.92, 0.2139, 0.2465], ["Zr", 0.075, 0.3093, 0.2144], ["Zr", 0.9997, 0.7535, 0.5396], ["O", 0.8301, 0.1197, 0.9878], ["O", 0.6687, 0.9443, 0.9246], ["O", 0.9048, 0.1889, 0.7447], ["O", 0.5937, 0.3369, 0.5775], ["O", 0.2853, 0.5231, 0.5642], ["O", 0.3716, 0.8199, 0.5941], ["O", 0.8151, 0.785, 1.0], ["Zr", 0.8877, 0.851, 0.2974], ["O", 0.4987, 0.8453, 0.125], ["Zr", 0.08, 0.614, 0.2009], ["Zr", 0.3119, 0.6727, 0.4656], ["O", 0.045, 0.9494, 0.312], ["O", 0.9103, 0.4179, 0.9496], ["O", 0.9947, 0.7826, 0.1649], ["O", 0.5902, 0.0148, 0.7318], ["Zr", 0.8605, 0.6061, 0.0104], ["Zr", 0.4175, 0.0166, 0.158], ["O", 0.4567, 0.9079, 0.8788], ["O", 0.5978, 0.0088, 0.4152], ["O", 0.4988, 0.5921, 0.2023], ["O", 0.8378, 0.9823, 0.6921], ["Zr", 0.6719, 0.8738, 0.1009], ["O", 0.4134, 0.0827, 0.3334], ["O", 0.2977, 0.8947, 0.2264], ["O", 0.0183, 0.4492, 0.3168], ["O", 0.7121, 0.3034, 0.0665], ["O", 0.2671, 0.0254, 0.0529], ["O", 0.6909, 0.5096, 0.2693], ["O", 0.2605, 0.7626, 0.7911], ["O", 0.2841, 0.265, 0.9789], ["O", 0.1505, 0.1912, 0.3233], ["Zr", 0.4432, 0.9375, 0.4751], ["O", 0.6121, 0.041, 0.1501], ["O", 0.1783, 0.2736, 0.5592], ["Zr", 0.9788, 0.1144, 0.3793], ["Zr", 0.8121, 0.2723, 0.9063], ["Zr", 0.6069, 0.4564, 0.1137], ["O", 0.8943, 0.4204, 0.7134], ["O", 0.2504, 0.6306, 0.304], ["O", 0.7309, 0.6413, 0.4592], ["O", 0.0696, 0.841, 0.9582], ["O", 0.6598, 0.245, 0.2969], ["O", 0.6899, 0.2833, 0.7825], ["Zr", 0.5379, 0.2063, 0.7137], ["Zr", 0.1049, 0.6988, 0.8508], ["Zr", 0.7303, 0.9715, 0.5324], ["O", 0.7151, 0.7831, 0.2526], ["O", 0.6916, 0.5532, 0.0074], ["O", 0.604, 0.7916, 0.7691], ["O", 0.949, 0.5907, 0.593], ["O", 0.865, 0.8489, 0.489], ["O", 0.2352, 0.0303, 0.7912], ["O", 0.044, 0.0352, 0.0725], ["O", 0.1348, 0.2783, 0.8206], ["O", 0.9216, 0.2011, 0.5205], ["O", 0.044, 0.0236, 0.6214], ["Zr", 0.6219, 0.6752, 0.6125], ["Zr", 0.0918, 0.4151, 0.9558], ["P", 0.4165, 0.2603, 0.9979], ["Zr", 0.5631, 0.1936, 0.4283], ["O", 0.5041, 0.5944, 0.479], ["O", 0.6882, 0.1487, 0.5699], ["O", 0.9724, 0.6813, 0.3639], ["O", 0.8952, 0.5657, 0.1742], ["O", 0.4103, 0.31, 0.4376], ["O", 0.8266, 0.9676, 0.1519], ["Zr", 0.7963, 0.2975, 0.6036], ["Zr", 0.2159, 0.3716, 0.7014], ["O", 0.4493, 0.1229, 0.5718], ["O", 0.0574, 0.2571, 0.038], ["Zr", 0.9175, 0.9468, 0.9847], ["O", 0.1641, 0.516, 0.8132], ["Zr", 0.755, 0.155, 0.1677], ["Zr", 0.8495, 0.523, 0.3595], ["O", 0.8078, 0.404, 0.4723], ["O", 0.7497, 0.587, 0.6966], ["O", 0.4388, 0.7762, 0.3601], ["O", 0.4394, 0.1916, 0.1084]]}, "run_times": ["r²SCAN and HSE06 on the channel's crystal in our DFT code (8 atoms): 26 s on 16 vCPUs (Intel Xeon).", "melt, quench and vibrations of the glass with PET-MAD, 6 runs (107 atoms): 3,050 to 3,135 s each on 4 vCPUs (AMD EPYC).", "r²SCAN relaxation of the glass in our DFT code, 6 runs (107 atoms): 244 to 1,217 s each on 16 vCPUs (AMD EPYC, Intel Xeon).", "levels of the glass in our DFT code, once with HSE06 and twice with dielectric-dependent PBE0, 6 runs (107 atoms): 232 to 484 s each on 16 vCPUs (AMD EPYC, Intel Xeon).", "melt and quench of the insulator on the channel with PET-MAD, 10 runs (217 atoms): 578 to 1,418 s each on 16 vCPUs (AMD EPYC, Intel Xeon).", "r²SCAN relaxation of the stack in our DFT code, 10 runs (217 atoms): 130 to 360 s each on 16 vCPUs (AMD EPYC, Intel Xeon)."]}